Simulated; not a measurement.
{"formula": "C20H18FeO", "space_group": "P2_1", "property": "electric field gradients and quadrupole couplings", "method": {"name": "r²SCAN+rVV10", "program": "dft", "known_error": "In our tests on 74 crystals, 83 quadrupole couplings of various elements lay typically 10% from the measured ones, and within 25% four times in five, though small ones can be far off."}, "notes": ["The gradients are for atoms at rest. Vzz is the tensor's principal value of largest size. A coupling is the size of eQVzz/h, for the isotope's tabulated quadrupole moment Q (Stone, IAEA, INDC(NDS)-0833, 2021). A site's number counts its element's sites in the structure's order.", "Our tests had no ²H. Where water or a CH₃, NH₃ or NH₄ group turns, a measured coupling is an average, and can be far smaller.", "The remaining notes are on the crystal's structure and ground state.", "In a crystal of molecules, the gap in r²SCAN+rVV10 was typically 35 to 45% narrower than by G₀W₀ in our tests."], "caution": "Some of these results are doubtful; see the notes after them.", "structure": {"cell": {"a": 7.257, "b": 10.399, "c": 9.671, "beta": 99.86}, "sites": [["Fe", "2a", 0.237, -0.001, 0.4242], ["H", "2a", 0.0433, 0.2009, 0.1312], ["H", "2a", 0.0664, 0.4638, 0.4404], ["H", "2a", 0.124, 0.574, 0.6957], ["H", "2a", 0.0889, 0.9473, 0.1427], ["H", "2a", 0.1006, 0.1659, 0.869], ["H", "2a", 0.181, 0.7702, 0.5583], ["H", "2a", 0.229, 0.5926, 0.1673], ["H", "2a", 0.2295, 0.2656, 0.3921], ["H", "2a", 0.2378, 0.1639, 0.6481], ["H", "2a", 0.3009, 0.3609, 0.1649], ["H", "2a", 0.268, 0.6507, 0.9329], ["H", "2a", 0.2797, 0.7618, 0.3031], ["H", "2a", 0.2913, 0.3401, 0.7979], ["H", "2a", 0.3578, 1.0069, 0.9065], ["H", "2a", 0.3432, 0.1532, 0.1466], ["H", "2a", 0.3882, 0.4385, 0.5646], ["H", "2a", 0.4699, 0.5425, 0.8187], ["H", "2a", 0.4736, 0.961, 0.6754], ["C", "2a", -0.007, 0.9319, 0.4703], ["C", "2a", 0.0124, 0.303, 0.1304], ["C", "2a", 0.0364, 0.491, 0.6654], ["C", "2a", 0.0692, 0.064, 0.869], ["C", "2a", 0.077, 0.9247, 0.2499], ["C", "2a", 0.1161, 0.5231, 0.1504], ["C", "2a", 0.1233, 0.8292, 0.4695], ["C", "2a", 0.1568, 0.3926, 0.15], ["C", "2a", 0.173, 0.8435, 0.8902], ["C", "2a", 0.1757, 0.825, 0.3338], ["C", "2a", 0.2135, 0.9746, 0.8897], ["C", "2a", 0.3158, 0.1861, 0.4359], ["C", "2a", 0.3275, 0.7443, 0.9101], ["C", "2a", 0.3224, 0.1333, 0.5726], ["C", "2a", 0.4016, 0.3101, 0.879], ["C", "2a", 0.4371, 0.1116, 0.3649], ["C", "2a", 0.4479, 0.0264, 0.5875], ["C", "2a", 0.4757, 0.7779, 0.0272], ["C", "2a", 0.4807, 0.5134, 0.5403], ["C", "2a", 0.4719, 0.1304, 0.2194], ["O", "2a", 0.3965, 0.7344, 0.7806]], "relaxed_in": "r²SCAN+rVV10", "starting_structure": "a measured one from the Crystallography Open Database"}, "values": {"sites": {"Fe": {"Vzz_1e21_V_per_m2": 11.6, "asymmetry": 0.05}, "H1": {"Vzz_1e21_V_per_m2": 2.85, "asymmetry": 0.08, "isotope": "2H", "quadrupole_coupling_size_MHz": 0.197, "highest_NQR_line_MHz": 0.152}, "H2": {"Vzz_1e21_V_per_m2": 2.94, "asymmetry": 0.05, "isotope": "2H", "quadrupole_coupling_size_MHz": 0.204, "highest_NQR_line_MHz": 0.155}, "H3": {"Vzz_1e21_V_per_m2": 2.93, "asymmetry": 0.06, "isotope": "2H", "quadrupole_coupling_size_MHz": 0.203, "highest_NQR_line_MHz": 0.155}, "H4": {"Vzz_1e21_V_per_m2": 2.94, "asymmetry": 0.06, "isotope": "2H", "quadrupole_coupling_size_MHz": 0.203, "highest_NQR_line_MHz": 0.156}, "H5": {"Vzz_1e21_V_per_m2": 2.88, "asymmetry": 0.05, "isotope": "2H", "quadrupole_coupling_size_MHz": 0.199, "highest_NQR_line_MHz": 0.151}, "H6": {"Vzz_1e21_V_per_m2": 2.91, "asymmetry": 0.06, "isotope": "2H", "quadrupole_coupling_size_MHz": 0.201, "highest_NQR_line_MHz": 0.154}, "H7": {"Vzz_1e21_V_per_m2": 2.88, "asymmetry": 0.05, "isotope": "2H", "quadrupole_coupling_size_MHz": 0.199, "highest_NQR_line_MHz": 0.152}, "H8": {"Vzz_1e21_V_per_m2": 2.98, "asymmetry": 0.06, "isotope": "2H", "quadrupole_coupling_size_MHz": 0.206, "highest_NQR_line_MHz": 0.158}, "H9": {"Vzz_1e21_V_per_m2": 3.02, "asymmetry": 0.05, "isotope": "2H", "quadrupole_coupling_size_MHz": 0.208, "highest_NQR_line_MHz": 0.159}, "H10": {"Vzz_1e21_V_per_m2": 2.85, "asymmetry": 0.07, "isotope": "2H", "quadrupole_coupling_size_MHz": 0.197, "highest_NQR_line_MHz": 0.151}, "H11": {"Vzz_1e21_V_per_m2": 2.5, "asymmetry": 0.03, "isotope": "2H", "quadrupole_coupling_size_MHz": 0.173, "highest_NQR_line_MHz": 0.131}, "H12": {"Vzz_1e21_V_per_m2": 2.98, "asymmetry": 0.05, "isotope": "2H", "quadrupole_coupling_size_MHz": 0.206, "highest_NQR_line_MHz": 0.157}, "H13": {"Vzz_1e21_V_per_m2": 3.11, "asymmetry": 0.01, "isotope": "2H", "quadrupole_coupling_size_MHz": 0.215, "highest_NQR_line_MHz": 0.162}, "H14": {"Vzz_1e21_V_per_m2": 2.86, "asymmetry": 0.06, "isotope": "2H", "quadrupole_coupling_size_MHz": 0.198, "highest_NQR_line_MHz": 0.151}, "H15": {"Vzz_1e21_V_per_m2": 2.66, "asymmetry": 0.06, "isotope": "2H", "quadrupole_coupling_size_MHz": 0.184, "highest_NQR_line_MHz": 0.141}, "H16": {"Vzz_1e21_V_per_m2": 2.97, "asymmetry": 0.07, "isotope": "2H", "quadrupole_coupling_size_MHz": 0.206, "highest_NQR_line_MHz": 0.158}, "H17": {"Vzz_1e21_V_per_m2": 2.61, "asymmetry": 0.06, "isotope": "2H", "quadrupole_coupling_size_MHz": 0.181, "highest_NQR_line_MHz": 0.138}, "H18": {"Vzz_1e21_V_per_m2": 2.97, "asymmetry": 0.06, "isotope": "2H", "quadrupole_coupling_size_MHz": 0.205, "highest_NQR_line_MHz": 0.157}, "C1": {"Vzz_1e21_V_per_m2": 1.81, "asymmetry": 0.29}, "C2": {"Vzz_1e21_V_per_m2": 2.88, "asymmetry": 0.18}, "C3": {"Vzz_1e21_V_per_m2": 1.66, "asymmetry": 0.25}, "C4": {"Vzz_1e21_V_per_m2": 3.09, "asymmetry": 0.06}, "C5": {"Vzz_1e21_V_per_m2": 1.74, "asymmetry": 0.32}, "C6": {"Vzz_1e21_V_per_m2": 3.06, "asymmetry": 0.14}, "C7": {"Vzz_1e21_V_per_m2": 2.07, "asymmetry": 0.4}, "C8": {"Vzz_1e21_V_per_m2": 3.13, "asymmetry": 0.06}, "C9": {"Vzz_1e21_V_per_m2": 2.36, "asymmetry": 0.72}, "C10": {"Vzz_1e21_V_per_m2": 1.85, "asymmetry": 0.31}, "C11": {"Vzz_1e21_V_per_m2": 2.92, "asymmetry": 0.13}, "C12": {"Vzz_1e21_V_per_m2": 1.83, "asymmetry": 0.31}, "C13": {"Vzz_1e21_V_per_m2": 3.01, "asymmetry": 0.54}, "C14": {"Vzz_1e21_V_per_m2": 1.87, "asymmetry": 0.28}, "C15": {"Vzz_1e21_V_per_m2": -2.51, "asymmetry": 0.27}, "C16": {"Vzz_1e21_V_per_m2": 1.38, "asymmetry": 0.14}, "C17": {"Vzz_1e21_V_per_m2": 1.92, "asymmetry": 0.32}, "C18": {"Vzz_1e21_V_per_m2": -2.47, "asymmetry": 0.13}, "C19": {"Vzz_1e21_V_per_m2": 1.86, "asymmetry": 0.24}, "C20": {"Vzz_1e21_V_per_m2": 4.02, "asymmetry": 0.18}, "O": {"Vzz_1e21_V_per_m2": -18.9, "asymmetry": 0.92, "Vzz_axis": "at 89° to its shortest bond (to C)", "isotope": "17O", "quadrupole_coupling_size_MHz": 11.7, "highest_NQR_line_MHz": 3.14}}}, "ground_state": {"method": "r²SCAN+rVV10", "program": "dft", "energy_above_hull_meV_per_atom": 252, "magnetic_order": "none"}, "notes_on_the_results": {"notes": ["By Löwdin's projections, O's p orbital along the axis of Vzz holds 1.88 electrons, and the two across it 1.41 each on average. These counts move charge from anions to cations, so they compare only between sites with like neighbours, and to about 0.03 electron. In our tests such counts followed large changes of a gradient, but not always those of about 10%.", "Where the asymmetry is near 1, Vzz's sign and axis say little.", "The remaining notes are on the crystal's structure and ground state.", "Its volume ends 7% smaller than in the measured structure from which it began. The calculation leaves out thermal and zero-point expansion."]}, "run_times": {"this_property": ["r²SCAN+rVV10 single point with electric field gradients (80 atoms, 60 k-points): 59 s on 16 vCPUs (Intel Xeon).", "r²SCAN+rVV10 single point (80 atoms, 60 k-points): 60 s on 16 vCPUs (AMD EPYC).", "Together these used 32 vCPU-minutes."]}}